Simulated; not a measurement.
{"formula": "Ca3CoMnO6", "space_group": "C2/c", "property": "orbital make-up of the electronic states", "method": {"name": "r²SCAN+U (U = 2.3 eV on Co and 1.7 eV on Mn), with Löwdin's projections of the states", "program": "our DFT code", "known_error": "In our tests on eleven compounds of Cr to Ni, VASP's U, which acts on other orbitals than our DFT code's, gave the d states 1 to 9 points more of the valence edge, in one made the lowest empty state another band's, and moved the d states' centre up by up to 0.4 eV and the anion's p down by up to 0.6 in the five where those were compared, while another choice of orbitals often changes a share by 10 to 60% of itself."}, "notes": ["Our DFT code projects the states on free atoms' orbitals, made orthogonal by Löwdin's method, and our own script averages over energy, so counts and shares are approximate.", "A shell's centre is the mean energy of the middle 80% of its filled states, over all its element's atoms, and its marks are the means around their 10% and 90% points. Its count includes its share of the bonds, so a formally empty shell has one too.", "What a shell has below the lowest energy that is counted, as in the 2s bands of N, O and F, is left out, so its count can be short.", "Energies are from the valence-band top, and states are counted down to −12 eV. A shell may have gaps between its marks, so its centre is a mean and needn't be a level. Weight in a distant band can pull a mark far out, and the centre too.", "The U lowers the filled states of the shell that it acts on and raises the empty ones, so these figures depend on its size.", "The shares of the highest filled and the lowest empty state are means over any states that are degenerate with them. Those within 0.3 eV can differ, since a flatter band nearby can outweigh that state.", "The rest of the states lies in shells that aren't named, such as most elements' outer s, or in no orbital, as between the atoms. Most metals' empty p shells aren't projected on, so their neighbours' counts and shares take in part of that weight.", "The empty d shell of Ca is projected on for the shares, and not for the counts.", "The d shell of Ca is wide enough to take in part of the neighbours' states, so its weight in the filled states can be too high.", "The remaining notes are on the crystal's structure and ground state.", "In our tests on oxides, the gap in r²SCAN with a U missed measured ones by 0.5 eV on average, and was about as often too wide as too narrow.", "r²SCAN+U can choose the wrong magnetic order, or give one to a crystal that really has none.", "With a U, an order of the d orbitals can distort a crystal far more than it really does."], "caution": "The crystal's structure or ground state is in some doubt; see the notes after the results.", "values": {"filled_shells": {"Co 3d": {"electrons_per_atom": 7.2, "centre_eV": -2.79, "lower_mark_eV": -5.0, "upper_mark_eV": -0.4}, "Mn 3d": {"electrons_per_atom": 4.8, "centre_eV": -4.09, "lower_mark_eV": -5.7, "upper_mark_eV": -1.4}, "O 2p": {"electrons_per_atom": 5.2, "centre_eV": -2.6, "lower_mark_eV": -4.8, "upper_mark_eV": -0.8}}, "shares_within_0.3_eV_of_the_valence_band_top_percent": {"O 2p": 58, "Co 3d": 37, "Ca 3d": 3, "Mn 3d": 1, "the rest": 1}, "shares_within_0.3_eV_of_the_conduction_band_bottom_percent": {"Mn 3d": 49, "O 2p": 37, "Ca 3d": 6, "Co 3d": 3, "the rest": 7}, "shares_of_the_highest_filled_state_percent": {"O 2p": 49, "Co 3d": 47, "Mn 3d": 2, "Ca 3d": 1, "the rest": 1}, "shares_of_the_lowest_empty_state_percent": {"Mn 3d": 50, "O 2p": 34, "Ca 3d": 8, "Co 3d": 2, "the rest": 6}}, "structure": {"cell": {"a": 8.809, "b": 9.118, "c": 6.32, "beta": 92.64}, "sites": [["Ca", "4e", 0, 0.1107, 0.25], ["Ca", "8f", 0.1829, 0.43, 0.3877], ["Co", "4e", 0, 0.7454, 0.25], ["Mn", "4c", 0.25, 0.25, 0], ["O", "8f", 0.0644, 0.3508, 0.0434], ["O", "8f", 0.1309, 0.0844, 0.9156], ["O", "8f", 0.2333, 0.3142, 0.7137]], "relaxed_in": "r²SCAN+U (U = 2.3 eV on Co and 1.7 eV on Mn)", "starting_structure": "a measured one from the Crystallography Open Database"}, "ground_state": {"method": "r²SCAN+U", "program": "our DFT code", "energy_above_hull_meV_per_atom": 0, "magnetic_order": "ferrimagnetic"}, "notes_on_the_results": {"notes": ["The remaining notes are on the crystal's structure and ground state.", "The crystal's relaxation began in space group R-3c with 22 atoms in the primitive cell, and didn't keep that symmetry.", "The electrons with a U may settle in several states, and this is the lowest that a search found in this cell."]}, "run_times": {"this_property": ["Our DFT code, r²SCAN+U single point with density of states, 2 runs (22 atoms, 4×4×4 k-mesh, 9×9×9 k-mesh for the density of states, spin-polarised): 80 s to 2.3 min each on 16 vCPUs.", "Of these, the runs added for the analysis of the shells used 21 vCPU-minutes.", "Of these, the runs added for the analysis of the band edges used 37 vCPU-minutes."]}}